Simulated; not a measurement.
{"series": "Core levels after a step on α-cristobalite SiO₂(101) with 4.9 single silanols per nm²: first HfL₄ binds at O–H and loses L as HL; and in this step Me₂NNH₂ replaces the grafted group's L with NHNMe₂, releasing HL", "what_changes": "the ligand L", "about": "These values are gathered from the members' own records, and the series may have further members that aren't given here. A pair of members is compared in the methods that have both. The methods disagree on it if two put it in opposite orders, each by more than any stated margin, and it's otherwise too close to tell if one is within that margin. Signs are counted likewise. A percentage is null where the mean size is within the margin. Agreement between methods doesn't show that they're right.", "quantities": [{"quantity": "Hf 4f7/2 binding energy from the clean face's vacuum level, in eV", "methods_and_checks": ["Plane-wave PAW DFT in VASP 6.6.1, as the difference of total energies with and without a core hole, corrected on a surface for the hole's periodic images. Each functional takes the same structure, which r²SCAN+rVV10 in our DFT code relaxed, mostly from a learned potential's proposal. Each element's binding energies are tied to one measured line, so the functionals' agreement on their size shows little, and it's their changes between members that test them. The runs have a frozen core, and on our test molecules r²SCAN's 2p shifts of Al, Si, P and S were on average 6 to 7% larger than all-electron PySCF's, by up to 0.6 eV, and some metals' were off by as large a share or more. A small shift whose initial- and final-state parts nearly cancel can be off by a larger one. A member with unlike atoms of an element gives the sort that its note names. Unless the quantity names an element, that atom can be of another element from one member to the next, as the one that binds comes first. Outside metals each face has its own zero, its vacuum level, so a change of binding energy between faces includes that of their potentials, and spectra wouldn't show it as it stands. Members can differ in their site and coverage, and their own records have the known errors."], "members": [{"member": "Cl", "note": "4f7/2 of Hf in C2H7Cl2HfN2, bonded to 2 N and 2 Cl, and to 2 O of the surface; its sort is unchecked against measurements", "r²SCAN": 22.34, "HSE06": 22.34, "PBEsol": 21.96}, {"member": "NEtMe", "note": "4f7/2 of Hf in C8H23HfN4, bonded to 4 N, and to 2 O of the surface; its sort is unchecked against measurements", "r²SCAN": 20.79, "HSE06": 20.79, "PBEsol": 20.46}], "agreement": {"margin": 0.1, "all methods": {"on_each_member's_sign": {"agree": 2, "disagree": 0}, "on_each_pair's_order": {"agree": 1, "disagree": 0}}, "HSE06 against r²SCAN": {"on_each_member's_sign": {"agree": 2, "disagree": 0}, "on_each_pair's_order": {"agree": 1, "disagree": 0}, "mean_difference": 0.0, "mean_absolute_difference_as_percent_of_the_mean_size": 0.0, "mean_absolute_difference_in_changes_between_members_as_percent_of_their_mean_size": 0.0}, "PBEsol against r²SCAN": {"on_each_member's_sign": {"agree": 2, "disagree": 0}, "on_each_pair's_order": {"agree": 1, "disagree": 0}, "mean_difference": -0.355, "mean_absolute_difference_as_percent_of_the_mean_size": 1.6, "mean_absolute_difference_in_changes_between_members_as_percent_of_their_mean_size": 3.2}}}, {"quantity": "N 1s binding energy from the clean face's vacuum level, in eV", "methods_and_checks": ["Plane-wave PAW DFT in VASP 6.6.1, as the difference of total energies with and without a core hole, corrected on a surface for the hole's periodic images. Each functional takes the same structure, which r²SCAN+rVV10 in our DFT code relaxed, mostly from a learned potential's proposal. Each element's binding energies are tied to one measured line, so the functionals' agreement on their size shows little, and it's their changes between members that test them. The runs have a frozen core, and on our test molecules r²SCAN's 2p shifts of Al, Si, P and S were on average 6 to 7% larger than all-electron PySCF's, by up to 0.6 eV, and some metals' were off by as large a share or more. A small shift whose initial- and final-state parts nearly cancel can be off by a larger one. A member with unlike atoms of an element gives the sort that its note names. Unless the quantity names an element, that atom can be of another element from one member to the next, as the one that binds comes first. Outside metals each face has its own zero, its vacuum level, so a change of binding energy between faces includes that of their potentials, and spectra wouldn't show it as it stands. Members can differ in their site and coverage, and their own records have the known errors."], "members": [{"member": "Cl", "note": "1s of N in C2H7Cl2HfN2, bonded to N, 2 C and Hf; its sort is unchecked against measurements", "r²SCAN": 406.0, "HSE06": 406.08, "PBEsol": 406.16}, {"member": "NEtMe", "note": "1s of N in C8H23HfN4, bonded to H, N and Hf; its sort is unchecked against measurements", "r²SCAN": 403.67, "HSE06": 403.75, "PBEsol": 403.77}], "agreement": {"margin": 0.1, "all methods": {"on_each_member's_sign": {"agree": 2, "disagree": 0}, "on_each_pair's_order": {"agree": 1, "disagree": 0}}, "HSE06 against r²SCAN": {"on_each_member's_sign": {"agree": 2, "disagree": 0}, "on_each_pair's_order": {"agree": 1, "disagree": 0}, "mean_difference": 0.08, "mean_absolute_difference_as_percent_of_the_mean_size": 0.0, "mean_absolute_difference_in_changes_between_members_as_percent_of_their_mean_size": 0.0}, "PBEsol against r²SCAN": {"on_each_member's_sign": {"agree": 2, "disagree": 0}, "on_each_pair's_order": {"agree": 1, "disagree": 0}, "mean_difference": 0.13, "mean_absolute_difference_as_percent_of_the_mean_size": 0.0, "mean_absolute_difference_in_changes_between_members_as_percent_of_their_mean_size": 2.6}}}, {"quantity": "C 1s binding energy from the clean face's vacuum level, in eV", "methods_and_checks": ["Plane-wave PAW DFT in VASP 6.6.1, as the difference of total energies with and without a core hole, corrected on a surface for the hole's periodic images. Each functional takes the same structure, which r²SCAN+rVV10 in our DFT code relaxed, mostly from a learned potential's proposal. Each element's binding energies are tied to one measured line, so the functionals' agreement on their size shows little, and it's their changes between members that test them. The runs have a frozen core, and on our test molecules r²SCAN's 2p shifts of Al, Si, P and S were on average 6 to 7% larger than all-electron PySCF's, by up to 0.6 eV, and some metals' were off by as large a share or more. A small shift whose initial- and final-state parts nearly cancel can be off by a larger one. A member with unlike atoms of an element gives the sort that its note names. Unless the quantity names an element, that atom can be of another element from one member to the next, as the one that binds comes first. Outside metals each face has its own zero, its vacuum level, so a change of binding energy between faces includes that of their potentials, and spectra wouldn't show it as it stands. Members can differ in their site and coverage, and their own records have the known errors."], "members": [{"member": "Cl", "note": "1s of C in C2H7Cl2HfN2, bonded to 3 H and N; its sort is unchecked against measurements", "r²SCAN": 290.89, "HSE06": 290.93, "PBEsol": 290.87}, {"member": "NEtMe", "note": "1s of C in C8H23HfN4, bonded to 2 H, N and C; its sort is unchecked against measurements", "r²SCAN": 290.51, "HSE06": 290.55, "PBEsol": 290.51}], "agreement": {"margin": 0.1, "all methods": {"on_each_member's_sign": {"agree": 2, "disagree": 0}, "on_each_pair's_order": {"agree": 1, "disagree": 0}}, "HSE06 against r²SCAN": {"on_each_member's_sign": {"agree": 2, "disagree": 0}, "on_each_pair's_order": {"agree": 1, "disagree": 0}, "mean_difference": 0.04, "mean_absolute_difference_as_percent_of_the_mean_size": 0.0, "mean_absolute_difference_in_changes_between_members_as_percent_of_their_mean_size": 0.0}, "PBEsol against r²SCAN": {"on_each_member's_sign": {"agree": 2, "disagree": 0}, "on_each_pair's_order": {"agree": 1, "disagree": 0}, "mean_difference": -0.01, "mean_absolute_difference_as_percent_of_the_mean_size": 0.0, "mean_absolute_difference_in_changes_between_members_as_percent_of_their_mean_size": 5.3}}}, {"quantity": "shift from the substrate's own line, of a surface atom that the species has changed, in eV", "methods_and_checks": ["Plane-wave PAW DFT in VASP 6.6.1, as the difference of total energies with and without a core hole, corrected on a surface for the hole's periodic images. Each functional takes the same structure, which r²SCAN+rVV10 in our DFT code relaxed, mostly from a learned potential's proposal. Each element's binding energies are tied to one measured line, so the functionals' agreement on their size shows little, and it's their changes between members that test them. The runs have a frozen core, and on our test molecules r²SCAN's 2p shifts of Al, Si, P and S were on average 6 to 7% larger than all-electron PySCF's, by up to 0.6 eV, and some metals' were off by as large a share or more. A small shift whose initial- and final-state parts nearly cancel can be off by a larger one. A member with unlike atoms of an element gives the sort that its note names. Unless the quantity names an element, that atom can be of another element from one member to the next, as the one that binds comes first. Outside metals each face has its own zero, its vacuum level, so a change of binding energy between faces includes that of their potentials, and spectra wouldn't show it as it stands. Members can differ in their site and coverage, and their own records have the known errors."], "members": [{"member": "Cl", "note": "1s of surface O bonded to Si, and to Hf of the species; its sort is unchecked against measurements", "r²SCAN": -1.1, "HSE06": -1.11, "PBEsol": -1.04}, {"member": "NEtMe", "note": "1s of surface O bonded to Si, and to Hf of the species; its sort is unchecked against measurements", "r²SCAN": -1.8, "HSE06": -1.81, "PBEsol": -1.74}], "agreement": {"margin": 0.1, "all methods": {"on_each_member's_sign": {"agree": 2, "disagree": 0}, "on_each_pair's_order": {"agree": 1, "disagree": 0}}, "HSE06 against r²SCAN": {"on_each_member's_sign": {"agree": 2, "disagree": 0}, "on_each_pair's_order": {"agree": 1, "disagree": 0}, "mean_difference": -0.01, "mean_absolute_difference_as_percent_of_the_mean_size": 0.7, "mean_absolute_difference_in_changes_between_members_as_percent_of_their_mean_size": 0.0}, "PBEsol against r²SCAN": {"on_each_member's_sign": {"agree": 2, "disagree": 0}, "on_each_pair's_order": {"agree": 1, "disagree": 0}, "mean_difference": 0.06, "mean_absolute_difference_as_percent_of_the_mean_size": 4.1, "mean_absolute_difference_in_changes_between_members_as_percent_of_their_mean_size": 0.0}}}]}